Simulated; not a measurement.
{"formula": "NbI5", "space_group": "P-1", "property": "relaxed structure and ground state", "method": {"name": "r²SCAN+D3", "program": "dft", "in_general": "The crystal is relaxed with density functional theory in a plane-wave PAW code, using r²SCAN+D3, with spin. That is r²SCAN, a meta-GGA functional, with the D3(BJ) correction for dispersion forces. DFT starts from a learned potential's guess (PET-MAD or PET-OMat) where that lies near the starting structure, and from the starting structure too where the guess goes far. A few collinear magnetic orders are tried wherever a moment survives, and the relaxation keeps the starting symmetry unless such an order lowers it. All this is at 0 K, for perfectly ordered crystals, without zero-point energy, spin–orbit coupling or a Hubbard U. D3 adds an attraction between pairs of atoms, whose strength goes by their elements and their numbers of neighbours. It is used with Becke–Johnson damping and without its three-body term. D4 has one, but its pair terms differ too, since they depend on charges and have other fitted numbers. In the binding between layers, chains or molecules, that difference outweighed the triples in about half of 38 crystals that we compared. For some elements the pairs' strength can change abruptly with the number of neighbours, which put steps of up to 75 meV per atom in the energies of their measured crystals as we scaled the cells. Such steps turned up with Cr, Mn, Fe, Co, Ni, Ge, Mo, Tc, Ru, Pd, In, Sn, W, Re, Tl and Pb, though seldom with some of them.", "caveats": ["Spin–orbit coupling, which is left out, may narrow this gap. In our tests on 207 iodides, pooled over methods from PBE and r²SCAN to hybrids and G₀W₀, it took 0.2 eV off the gap in the median, and up to 0.5."]}, "structure": {"cell": {"a": 7.069, "b": 7.661, "c": 10.4, "alpha": 108.98, "beta": 90.99, "gamma": 116.23}, "sites": [["Nb", "2i", 0.1065, 0.2227, 0.2234], ["I", "2i", 0.0762, 0.8139, 0.5597], ["I", "2i", 0.1264, 0.6125, 0.85], ["I", "2i", 0.2461, 0.1883, 0.9546], ["I", "2i", 0.3151, 0.006, 0.2509], ["I", "2i", 0.4582, 0.5897, 0.3356]], "relaxed_in": "r²SCAN+D3", "starting_structure": "a measured one from the Crystallography Open Database", "before_relaxation": {"space_group": "P-1", "cell": {"a": 6.977, "b": 7.591, "c": 10.322, "alpha": 109.07, "beta": 90.93, "gamma": 116.17}, "sites": [["Nb", "2i", 0.1066, 0.2243, 0.2242], ["I", "2i", 0.0781, 0.8134, 0.5585], ["I", "2i", 0.1271, 0.6116, 0.8508], ["I", "2i", 0.2483, 0.1893, 0.9545], ["I", "2i", 0.3154, 0.0051, 0.2512], ["I", "2i", 0.4618, 0.5921, 0.3364]]}}, "values": {"volume_Å3_per_atom": 39.09, "density_g_per_cm3": 5.15, "formation_energy_eV_per_atom": -0.517, "band_gap_eV": 0.91, "least_direct_gap_eV": 1.02, "magnetic_order": "none"}, "measured": ["Measured at an unlisted temperature: a = 6.977 Å, b = 7.591 Å, c = 10.322 Å, α = 109.07°, β = 90.93° and γ = 116.17° (Zeitschrift für Naturforschung B 35, 12, 1980; COD 7221145). The relaxed volume is 3.0% larger. In the measured cell, the relaxed fractional coordinates put every atom within 0.03 Å of its measured place."], "notes_on_the_results": {"notes": ["Relaxed NbI₅: space group P-1, 12 atoms in the primitive cell, 39.09 Å³ per atom, 5.15 g/cm³", "Neighbours: Nb has 6 I at 2.65 to 2.95 Å [NbI₆ octahedron, uneven bonds, angles 80 to 102°]. I1 has 1 Nb at 2.65 Å. I2 has 1 Nb at 2.70 Å. I3 has 2 Nb at 2.94 and 2.95 Å (100° apart). I4 has 1 Nb at 2.73 Å. I5 has 1 Nb at 2.65 Å.", "The strongest bonds, judged by their lengths, form separate Nb₂I₁₀ groups, and the shortest contact between those is I–I at 3.97 Å.", "Formation energy: −0.517 eV per atom, from bcc Nb (space group Im-3m) and solid I₂ (space group Cmce).", "Magnetism: no moments survive from a start with parallel spins.", "Band gap (r²SCAN+D3): 0.91 eV, indirect, from a point near k = (0.06, −0.04, 0) to a point near k = (0.33, 0.14, −0.34). The least direct gap is 1.02 eV, at a point near k = (0.04, −0.02, 0.06). Spin–orbit coupling, which is left out, may narrow this gap. In our tests on 207 iodides, pooled over methods from PBE and r²SCAN to hybrids and G₀W₀, it took 0.2 eV off the gap in the median, and up to 0.5. Here k is in the reciprocal axes of the conventional cell."]}, "run_times": {"this_calculation": ["r²SCAN+D3 single point (12 atoms, 24 k-points, spin-polarised): 26 s on 4 vCPUs (AMD EPYC).", "r²SCAN+D3 single point (12 atoms, 96 k-points): 14 s on 16 vCPUs (AMD EPYC).", "r²SCAN+D3 relaxation, 3 runs (12 atoms): from 12 s (90 k-points, 2 steps) to 28 s (24 k-points, 7 steps) on 16 vCPUs (AMD EPYC), summing to 53 s.", "r²SCAN+D3 single point with band energies, 3 runs (12 atoms, 60 k-points): from 10 s (bands at 22 k-points) to 23 s (bands at 190 k-points) on 16 vCPUs (AMD EPYC), summing to 46 s.", "s-dftd3, D3 dispersion energies at several volumes (12 atoms): 1 s on 4 vCPUs (AMD EPYC).", "Together these used 32 vCPU-minutes."]}}